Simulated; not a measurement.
{"formula": "ZnFeSi2O6", "space_group": "C2/c", "property": "band gap and magnetic moments under pressure", "method": {"name": "r²SCAN+U (U = 2.5 eV on Fe), from cells of slightly less and more volume with the shape and atoms relaxed, at 0 K", "program": "dft", "known_error": "In our tests of r²SCAN on nine mostly stiff crystals without moments, the gap's dE/d ln V was on average 1.0 eV from the measured one and its dE/dP 7 meV per GPa, though a soft crystal's error per GPa can be many times that, and those tests say nothing of a magnet's slopes."}, "notes": ["The remaining notes are on the crystal's structure and ground state.", "In our tests on oxides, the gap in r²SCAN with a U missed measured ones by 0.5 eV on average, and was about as often too wide as too narrow.", "r²SCAN+U can choose the wrong magnetic order, or give one to a crystal that really has none."], "structure": {"cell": {"a": 9.813, "b": 9.372, "c": 5.294, "beta": 111.43}, "sites": [["Zn", "4e", 0, 0.236, 0.25], ["Fe", "4e", 0, 0.8976, 0.25], ["Si", "8f", 0.196, 0.416, 0.7282], ["O", "8f", 0.1196, 0.2644, 0.6213], ["O", "8f", 0.1249, 0.0876, 0.1497], ["O", "8f", 0.1453, 0.4734, 0.9716]], "relaxed_in": "r²SCAN+U (U = 2.5 eV on Fe)", "starting_structure": "a calculated one from the Materials Project"}, "values": {"gap_slope_with_pressure_meV_per_GPa": -25.0, "gap_slope_with_log_volume_eV": 2.1, "least_direct_gap_slope_with_log_volume_eV": 2.08, "log_moment_slope_with_log_volume": 0.01, "hydrostatic_bulk_modulus_GPa": 84.1}, "ground_state": {"method": "r²SCAN+U", "program": "dft", "energy_above_hull_meV_per_atom": 13, "band_gap_eV": 2.58, "magnetic_order": "antiferromagnetic"}, "notes_on_the_results": {"notes": ["With 2% less and more volume (steps of 0.02 in ln V), and the shape and atoms relaxed, in the same magnetic order, the pressure changes by +1.77 and −1.59 GPa, which is a bulk modulus of 84.1 GPa. Each 1% of volume changes a by 0.43%, b by 0.46% and c by 0.31%, and the angles too.", "The r²SCAN+U gap changes by −41 meV when squeezed and by +43 meV when stretched, so dE/d ln V is 2.10 eV and dE/dP is −25.0 meV per GPa.", "The least direct gap changes by −41 meV when squeezed and by +42 meV when stretched, so its dE/d ln V is 2.08 eV and its dE/dP is −24.7 meV per GPa.", "The integral of the spin density's size, which is 0.40 μB per atom, changes by −0.02% when squeezed and by +0.02% when stretched, so d ln m/d ln V is 0.01."]}, "run_times": {"this_property": ["r²SCAN+U relaxation in a fixed cell, 9 runs (40 atoms, 84 k-points, spin-polarised): from 46 s (2 steps) to 2.8 min (5 steps) on 16 vCPUs (AMD EPYC), summing to 16 min.", "r²SCAN+U single point with band energies, 3 runs (40 atoms, 84 k-points, spin-polarised): from 51 s (bands at 57 k-points) to 69 s (bands at 69 k-points) on 16 vCPUs (AMD EPYC), summing to 3.1 min.", "Together these used 5.1 vCPU-hours."]}}